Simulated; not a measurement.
{"formula": "CeGaSn2Cl8", "space_group": "P-1", "property": "orbital make-up of the electronic states", "method": {"name": "r²SCAN+U (U = 1 eV on Ce), with Löwdin's projections of the states", "program": "dft", "known_error": "We haven't tested it with a U on an f shell, and without a U another choice of orbitals often changes a share by 10 to 60% of itself, and typically moves a centre by 0.1 eV, or by 0.3 for an early metal's d and 0.7 for a metal's p."}, "notes": ["The DFT code projects the states on free atoms' orbitals, made orthogonal by Löwdin's method, and our own script averages over energy, so counts and shares are approximate.", "A shell's centre is the mean energy of the middle 80% of its filled states, over all its element's atoms, and its marks are the means around their 10% and 90% points. Its count includes its share of the bonds, so a formally empty shell has one too.", "Energies are from the valence-band top, and states are counted down to −12 eV, or −17 for Ce 5d, Ga 4s, Ga 4p, Sn 5s, Sn 5p and Cl 3p. A shell may have gaps between its marks, so its centre is a mean and needn't be a level. Weight in a distant band can pull a mark far out, and the centre too.", "The U lowers the filled states of the shell that it acts on and raises the empty ones, so these figures depend on its size.", "The shares of the highest filled and the lowest empty state are means over any states that are degenerate with them. Those within 0.3 eV can differ, since a flatter band nearby can outweigh that state.", "The rest of the states lies in shells that aren't named, such as most elements' outer s, or in no orbital, as between the atoms. Most metals' empty p shells aren't projected on, so their neighbours' counts and shares take in part of that weight.", "The d shell of Ce is wide enough to take in part of the neighbours' states, so its weight in the filled states can be too high.", "These states are calculated without spin–orbit coupling, which would split Ce 4f and Sn 5p.", "The remaining notes are on the crystal's structure and ground state.", "In our tests on UO₂, CeO₂ and CeF₃, the gap in r²SCAN+U was about 1 to 3 eV too narrow (against the measured gaps in Chen and Kaltsoyannis, J. Phys. Chem. C 126, 11426, 2022; Lukens et al., Chemical Science, 2023; and Itoh et al., Journal of Luminescence, 2009).", "r²SCAN+U can choose the wrong magnetic order, or give one to a crystal that really has none."], "caution": "The crystal's structure or ground state is in some doubt; see the notes after the results.", "values": {"filled_shells": {"Ce 5d": {"electrons_per_atom": 1.5, "centre_eV": null, "lower_mark_eV": null, "upper_mark_eV": -2.0}, "Ce 4f": {"electrons_per_atom": 1.2, "centre_eV": -0.13, "lower_mark_eV": -2.1, "upper_mark_eV": 0.0}, "Ga 4s": {"electrons_per_atom": 2.0, "centre_eV": -2.97, "lower_mark_eV": -5.1, "upper_mark_eV": -0.6}, "Ga 4p": {"electrons_per_atom": 0.8, "centre_eV": null, "lower_mark_eV": null, "upper_mark_eV": -2.2}, "Sn 5s": {"electrons_per_atom": 1.9, "centre_eV": -4.92, "lower_mark_eV": -7.9, "upper_mark_eV": -0.9}, "Sn 5p": {"electrons_per_atom": 1.3, "centre_eV": null, "lower_mark_eV": null, "upper_mark_eV": -1.7}, "Cl 3p": {"electrons_per_atom": 5.4, "centre_eV": -2.89, "lower_mark_eV": -4.4, "upper_mark_eV": -1.8}}, "shares_within_0.3_eV_of_the_valence_band_top_percent": {"Ce 4f": 100}, "shares_within_0.3_eV_of_the_conduction_band_bottom_percent": {"Ce 4f": 95, "Cl 3p": 2, "Sn 5p": 1, "the rest": 1}, "shares_of_the_highest_filled_state_percent": {"Ce 4f": 100}, "shares_of_the_lowest_empty_state_percent": {"Ce 4f": 95, "Sn 5p": 2, "Cl 3p": 2, "the rest": 1}, "other_spins_edge_below_the_valence_band_top_eV": 0.44, "other_spins_edge_above_the_conduction_band_bottom_eV": 0.76, "top_and_bottom_have_opposite_spins": false}, "structure": {"cell": {"a": 6.255, "b": 6.711, "c": 9.022, "alpha": 88.59, "beta": 87.27, "gamma": 89.61}, "sites": [["Ce", "1a", 0, 0, 0], ["Ga", "1b", 0, 0, 0.5], ["Sn", "2i", 0.4851, 0.5011, 0.2588], ["Cl", "2i", 0.2144, 0.8153, 0.764], ["Cl", "2i", 0.2606, 0.8742, 0.2249], ["Cl", "2i", 0.2555, 0.3391, 0.9596], ["Cl", "2i", 0.2792, 0.343, 0.5545]], "relaxed_in": "r²SCAN+U (U = 1 eV on Ce)", "starting_structure": "a calculated one from the Alexandria database"}, "ground_state": {"method": "r²SCAN+U", "program": "dft", "energy_above_hull_meV_per_atom": 93, "magnetic_order": "ferromagnetic", "kind_of_order_is_decided_in_this_method": false}, "notes_on_the_results": {"notes": ["Part of Ce 5d lies far down, among the s bands, which pull its lower mark down to −15.2 eV, and can pull its centre too, which comes out at −4.95 eV, so neither is given as a value.", "Part of Ga 4p lies far down, among the s bands, which pull its lower mark down to −15.1 eV, and can pull its centre too, which comes out at −5.16 eV, so neither is given as a value.", "Part of Sn 5p lies far down, among the s bands, which pull its lower mark down to −15.1 eV, and can pull its centre too, which comes out at −5.00 eV, so neither is given as a value.", "The remaining notes are on the crystal's structure and ground state.", "The magnetic order is undecided, since the lowest states are too close to rank with confidence.", "The electrons with a U may settle in several states, and this is the lowest that a search found in this cell."]}, "run_times": {"this_property": ["r²SCAN+U single point with density of states (12 atoms, 48 k-points, 486-point k-mesh for the density of states, spin-polarised): 2.6 min on 16 vCPUs (Intel Xeon)."]}}